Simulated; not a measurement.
{"material": "Pm-3m LaMg(100) on P4/mbm YB₄(110)", "family": "joints between two conductors", "design": {"substrate": "YB4", "film": "LaMg", "fit": 1}, "method": "One abrupt interface between two stoichiometric slabs in vacuum, at 0 K, with the film strained to the substrate. Indices are on the axes of each space group's standard setting. Each crystal was relaxed beforehand in r²SCAN+rVV10 in VASP. The learned potential PET-MAD ranked its faces and endings, and with D3 chose the arrangement, and but for magnetic metals and some other magnets set the film's thinning and inner displacements and each slab's far face, which DFT holds as they are. r²SCAN+rVV10 in our DFT code (PAW, 480 eV, dipole correction) relaxed up to 6 Å on each side of the interface, and the same atoms of each slab alone, for up to three pairs of endings. The values are those of the pair with the highest work of separation less the cost of its two cuts, which is the potential's less what the bare slabs gain in DFT.", "check_against_measurements": {"summary": "The works were compared with published values for 30 pairs. The 6 pairs of solid elements, whose values rest on estimated surface energies, were 0.27 J/m² off (root mean square), but the 24 of a metal on a carbide, nitride or boride, mostly measured as liquid drops and then raised by 28% (the median by which the solid metals' calculated surface energies exceed their liquids' measured surface tensions), were 1.3 J/m² too high on average, and their differences hardly beat predicting none (1.15 against 1.26 J/m²). The work functions of 41 faces, nearly all of elements, were 0.31 eV off, and 0.11 eV too low on average. Works between other compounds, and the distance, are unchecked. About a fifth of the library was added after this comparison: most of its magnets, ordered alloys and semimetals, every crystal of over 24 atoms, and those with Pr, Nd or a noble gas.", "properties": {"work of separation": {"bar": "missed, with an error in a change of 1.18 J/m², against a bar of 0.45 and 1.44 for predicting no change", "least_change_taken_as_resolved": "1.45 J/m²"}, "contact potential": {"bar": "missed, with an error in a change of 0.41 eV, against a bar of 0.30 and 0.82 for predicting no change", "least_change_taken_as_resolved": "0.45 eV"}}}, "warnings": ["Nothing tests how far the two crystals would react in time, or whether this interface could be grown. Other faces, endings or oxygen contents can give very different values."], "caution": "Some of these results are doubtful; see the notes after them.", "substrate": {"formula": "YB4", "space_group": "P4/mbm", "lattice_lengths_A": [7.096, 7.096, 4.013], "face": "(110)", "cells_in_the_ending": 1, "outer_planes_before_relaxing": "B, B₂ at 0.6 Å, YB₂ at 0.9 Å, B₄ at 1.6 Å", "on_the_relaxed_bare_face": "each element's outermost atom lies at a depth of 0.0 Å for B and 0.4 Å for Y", "bare_work_function_eV": 4.86}, "film": {"formula": "LaMg", "space_group": "Pm-3m", "lattice_lengths_A": [3.963, 3.963, 3.963], "face": "(100)", "cells_in_the_ending": 1, "outer_planes_before_relaxing": "La, Mg at 2.0 Å", "on_the_relaxed_bare_face": "each element's outermost atom lies at a depth of 0.0 Å for La and 1.8 Å for Mg", "note": "The lattice lengths are the unstrained crystal's, and the bare levels the strained film's.", "bare_work_function_eV": 2.51}, "fit": "5 cells of LaMg(100) on 2 of YB₄(110), with [010] along [001], in 80.5 Å² and 150 atoms; the film is strained by +1.3% and +1.3% in the plane and −2.0% along its normal", "values": {"work_of_separation_J_per_m2": 3.72, "shortest_distance_across_A": 2.69, "contact_potential_eV": -2.35}, "standard_errors": {}, "definitions": {"work_of_separation_J_per_m2": "The energy to part the interface into two relaxed slabs, with the film still strained.", "shortest_distance_across_A": "The shortest distance between an atom of the substrate and one of the film.", "contact_potential_eV": "The film's work function less the substrate's, on the bare faces that join."}, "search": ["the learned potential PET-MAD, with D3's dispersion, relaxed 32 placings of 4 pairs of endings, and has a work of separation of 3.94 J/m² for this one", "YB₄ ends, before relaxing and in one cell of its face, in B, B₂ at 0.6 Å, YB₂ at 0.9 Å, B₄ at 1.6 Å", "LaMg ends, before relaxing and in one cell of its face, in La, Mg at 2.0 Å"], "other_endings": ["in the same DFT with LaMg ending in Mg, La at 2.0 Å, which ranks 1.10 J/m² behind: contact potential −1.32 eV and work of separation 2.62 J/m², with a bare work function of 3.54 eV for LaMg and Mg–B nearest across (its joined cell's furthest atom, of Mg, moved 1.07 Å; less sure, for a slab that may have changed form)"], "bonding": "shortest distance across 2.69 Å (Mg–B, the film's atom first); contacts within 1.17 times their covalent radii and 0.7 Å of both atoms' shortest: La–B 42.2 per nm² at 2.78–3.01 Å, Mg–Y 2.5 per nm² at 3.33–3.34 Å, La–Y 1.2 per nm² at 3.35 Å", "structure": {"cell_A": [[4.013, 0.0, 0.0], [0.0, 20.07, 0.0], [0.0, 0.0, 38.4]], "symbols": "Y Y B B B B B B B Y B B B B Y B B B B B Y Y B B B B B B B Y B B B B Y B B B B B Y Y B B B B B B B Y B B B B Y B B B B B Y Y B B B B B B B Y B B B B Y B B B B B Y Y B B B B B B B Y B B B B Y B B B B B Y Y B B B B B B B Y B B B B Y B B B B B Mg La Mg La Mg La Mg La Mg La Mg La Mg La Mg La Mg La Mg La Mg La Mg La Mg La Mg La Mg La", "substrate_atoms": 120, "positions_from_the_learned_potential_A": [[0.0, 4.39, 6.69], [4.01, 0.63, 6.69], [2.0, 6.75, 6.71], [2.0, 8.31, 6.7], [1.98, 2.51, 7.42], [2.0, 9.4, 7.94], [2.01, 5.66, 7.93], [2.0, 1.09, 8.33], [2.01, 3.93, 8.33], [4.01, 7.53, 8.41], [3.2, 0.01, 9.06], [0.81, 0.0, 9.06], [0.81, 5.02, 9.06], [3.21, 5.01, 9.06], [0.01, 2.51, 9.69], [2.01, 8.98, 9.75], [2.01, 6.08, 9.75], [2.01, 0.69, 10.13], [2.01, 4.33, 10.13], [2.01, 7.53, 10.66], [0.0, 9.36, 11.55], [0.0, 5.7, 11.55], [2.01, 1.63, 11.55], [2.01, 3.38, 11.55], [2.01, 7.53, 12.42], [2.01, 4.33, 12.98], [2.01, 0.69, 12.98], [2.01, 6.09, 13.37], [2.01, 8.96, 13.37], [0.0, 2.51, 13.38], [3.2, 5.02, 14.06], [0.82, 5.02, 14.06], [0.82, 0.0, 14.06], [3.2, 0.0, 14.06], [0.0, 7.53, 14.74], [2.01, 3.94, 14.75], [2.01, 1.08, 14.75], [2.01, 5.71, 15.13], [2.01, 9.35, 15.13], [2.01, 2.51, 15.69], [0.01, 4.37, 16.58], [0.01, 0.64, 16.59], [2.0, 6.66, 16.57], [2.0, 8.41, 16.57], [2.01, 2.51, 17.46], [2.0, 9.36, 17.99], [2.02, 5.72, 18.0], [2.02, 1.05, 18.38], [2.02, 3.97, 18.38], [0.0, 7.54, 18.5], [3.21, 20.06, 19.09], [0.83, 20.06, 19.09], [0.83, 5.03, 19.09], [3.21, 5.03, 19.09], [0.03, 2.51, 19.52], [2.0, 9.01, 19.78], [2.02, 6.1, 19.79], [2.03, 0.69, 20.18], [2.03, 4.32, 20.18], [1.99, 7.57, 20.64], [0.0, 14.42, 6.69], [4.01, 10.67, 6.69], [2.0, 16.79, 6.71], [2.0, 18.35, 6.7], [1.98, 12.54, 7.42], [2.0, 19.43, 7.94], [2.01, 15.69, 7.93], [2.0, 11.12, 8.33], [2.01, 13.97, 8.33], [4.01, 17.56, 8.41], [3.2, 10.04, 9.06], [0.81, 10.04, 9.06], [0.81, 15.05, 9.06], [3.21, 15.05, 9.06], [0.01, 12.55, 9.69], [2.01, 19.02, 9.75], [2.01, 16.11, 9.75], [2.01, 10.73, 10.13], [2.01, 14.36, 10.13], [2.01, 17.56, 10.66], [0.0, 19.39, 11.55], [0.0, 15.73, 11.55], [2.01, 11.67, 11.55], [2.01, 13.42, 11.55], [2.01, 17.56, 12.42], [2.01, 14.36, 12.98], [2.01, 10.72, 12.98], [2.01, 16.13, 13.37], [2.01, 18.99, 13.37], [0.0, 12.54, 13.38], [3.2, 15.05, 14.06], [0.82, 15.05, 14.06], [0.82, 10.04, 14.06], [3.2, 10.04, 14.06], [0.0, 17.56, 14.74], [2.01, 13.98, 14.75], [2.01, 11.11, 14.75], [2.01, 15.74, 15.13], [2.01, 19.38, 15.13], [2.0, 12.54, 15.67], [4.01, 14.39, 16.57], [4.01, 10.68, 16.57], [2.0, 16.68, 16.57], [2.01, 18.43, 16.57], [2.0, 12.54, 17.43], [2.02, 19.37, 18.0], [2.0, 15.72, 17.99], [2.0, 11.12, 18.36], [2.0, 13.97, 18.35], [0.0, 17.54, 18.5], [3.19, 10.07, 19.07], [0.8, 10.07, 19.07], [0.8, 15.02, 19.06], [3.19, 15.02, 19.06], [4.01, 12.54, 19.52], [2.02, 18.99, 19.79], [2.0, 16.08, 19.78], [2.0, 10.79, 20.15], [2.0, 14.3, 20.15], [1.99, 17.52, 20.64], [1.87, 8.51, 31.71], [3.87, 10.52, 29.78], [1.87, 8.52, 27.84], [3.91, 10.56, 25.6], [1.94, 7.93, 23.84], [4.0, 9.52, 21.66], [1.87, 4.5, 31.71], [3.87, 6.5, 29.78], [1.87, 4.51, 27.84], [3.86, 6.65, 26.17], [1.81, 4.78, 24.56], [0.01, 5.71, 21.73], [1.87, 0.48, 31.71], [3.87, 2.49, 29.78], [1.87, 0.49, 27.84], [3.89, 2.5, 26.05], [1.81, 0.22, 24.56], [2.26, 2.51, 22.43], [1.87, 16.54, 31.71], [3.87, 18.55, 29.78], [1.87, 16.55, 27.84], [3.86, 18.42, 26.16], [1.94, 17.14, 23.83], [0.01, 19.37, 21.73], [1.87, 12.53, 31.71], [3.87, 14.53, 29.78], [1.87, 12.53, 27.84], [3.91, 14.5, 25.59], [1.99, 12.54, 22.18], [4.0, 15.56, 21.65]], "relaxed_positions_A": [[0.0, 4.39, 6.69], [4.01, 0.63, 6.69], [2.0, 6.75, 6.71], [2.0, 8.31, 6.7], [1.98, 2.51, 7.42], [2.0, 9.4, 7.94], [2.01, 5.66, 7.93], [2.0, 1.09, 8.33], [2.01, 3.93, 8.33], [4.01, 7.53, 8.41], [3.2, 0.01, 9.06], [0.81, 0.0, 9.06], [0.81, 5.02, 9.06], [3.21, 5.01, 9.06], [0.01, 2.51, 9.69], [2.01, 8.98, 9.75], [2.01, 6.08, 9.75], [2.01, 0.69, 10.13], [2.01, 4.33, 10.13], [2.01, 7.53, 10.66], [0.0, 9.36, 11.55], [0.0, 5.7, 11.55], [2.01, 1.63, 11.55], [2.01, 3.38, 11.55], [2.01, 7.53, 12.42], [2.01, 4.33, 12.98], [2.01, 0.69, 12.98], [2.01, 6.09, 13.37], [2.01, 8.96, 13.37], [0.0, 2.51, 13.38], [3.2, 5.02, 14.06], [0.82, 5.02, 14.06], [0.82, 0.0, 14.06], [3.2, 0.0, 14.06], [0.0, 7.53, 14.74], [2.01, 3.94, 14.75], [2.01, 1.08, 14.75], [2.01, 5.71, 15.13], [2.01, 9.35, 15.13], [2.01, 2.51, 15.7], [0.0, 4.38, 16.59], [0.0, 0.64, 16.59], [2.0, 6.66, 16.57], [2.0, 8.4, 16.57], [2.01, 2.51, 17.46], [2.0, 9.37, 18.0], [2.01, 5.71, 18.0], [2.02, 1.05, 18.38], [2.02, 3.97, 18.38], [0.0, 7.55, 18.49], [3.21, 20.06, 19.1], [0.82, 20.07, 19.1], [0.82, 5.02, 19.1], [3.21, 5.02, 19.1], [0.02, 2.51, 19.53], [2.0, 9.0, 19.79], [2.01, 6.11, 19.78], [2.02, 0.69, 20.2], [2.02, 4.33, 20.2], [1.98, 7.56, 20.64], [0.0, 14.42, 6.69], [4.01, 10.67, 6.69], [2.0, 16.79, 6.71], [2.0, 18.35, 6.7], [1.98, 12.54, 7.42], [2.0, 19.43, 7.94], [2.01, 15.69, 7.93], [2.0, 11.12, 8.33], [2.01, 13.97, 8.33], [4.01, 17.56, 8.41], [3.2, 10.04, 9.06], [0.81, 10.04, 9.06], [0.81, 15.05, 9.06], [3.21, 15.05, 9.06], [0.01, 12.55, 9.69], [2.01, 19.02, 9.75], [2.01, 16.11, 9.75], [2.01, 10.73, 10.13], [2.01, 14.36, 10.13], [2.01, 17.56, 10.66], [0.0, 19.39, 11.55], [0.0, 15.73, 11.55], [2.01, 11.67, 11.55], [2.01, 13.42, 11.55], [2.01, 17.56, 12.42], [2.01, 14.36, 12.98], [2.01, 10.72, 12.98], [2.01, 16.13, 13.37], [2.01, 18.99, 13.37], [0.0, 12.54, 13.38], [3.2, 15.05, 14.06], [0.82, 15.05, 14.06], [0.82, 10.04, 14.06], [3.2, 10.04, 14.06], [0.0, 17.56, 14.74], [2.01, 13.98, 14.75], [2.01, 11.11, 14.75], [2.01, 15.74, 15.13], [2.01, 19.38, 15.13], [2.0, 12.54, 15.68], [4.01, 14.4, 16.57], [4.01, 10.69, 16.57], [2.0, 16.69, 16.57], [2.01, 18.43, 16.57], [2.0, 12.54, 17.42], [2.01, 19.38, 18.0], [2.0, 15.72, 18.0], [2.0, 11.11, 18.35], [2.0, 13.98, 18.35], [0.0, 17.54, 18.49], [3.19, 10.07, 19.08], [0.8, 10.07, 19.08], [0.8, 15.01, 19.08], [3.19, 15.02, 19.08], [4.0, 12.54, 19.52], [2.01, 18.98, 19.78], [2.0, 16.09, 19.79], [1.99, 10.77, 20.17], [1.99, 14.31, 20.17], [1.98, 17.52, 20.64], [1.89, 8.52, 31.81], [3.9, 10.52, 29.88], [1.9, 8.53, 27.94], [3.92, 10.48, 25.61], [1.95, 7.9, 23.81], [4.0, 9.54, 21.68], [1.89, 4.5, 31.81], [3.9, 6.51, 29.88], [1.9, 4.51, 27.94], [3.89, 6.67, 26.17], [1.84, 4.77, 24.59], [0.0, 5.72, 21.73], [1.89, 0.49, 31.81], [3.9, 2.5, 29.88], [1.9, 0.5, 27.94], [3.94, 2.5, 26.09], [1.84, 0.24, 24.59], [2.31, 2.51, 22.41], [1.89, 16.55, 31.81], [3.9, 18.55, 29.88], [1.9, 16.55, 27.94], [3.89, 18.41, 26.17], [1.95, 17.19, 23.81], [0.0, 19.36, 21.73], [1.89, 12.53, 31.81], [3.9, 14.54, 29.88], [1.9, 12.54, 27.94], [3.92, 14.6, 25.6], [1.99, 12.54, 22.19], [4.0, 15.55, 21.68]], "largest_force_eV_per_A": 0.03}, "notes_on_the_results": {"warnings": ["The joined cell has rearranged, moving an atom of Mg in LaMg by 1.9 Å, and another search could end elsewhere.", "The crystals have begun to react or mix, and the values include that. These atoms have lost at least half of their shortest bonds to their own crystal, and are bonded to the other: 1 La of LaMg (from Mg to B).", "In the joined cell, through much of the slab of LaMg, some distances between neighbours have changed by about 0.5 Å beyond any strain, so it may no longer have the structure that is named."]}, "run_times": ["structure search with the learned potential PET-MAD and D3 (150 atoms): 427 s on 16 vCPUs (AMD EPYC).", "r²SCAN+rVV10 relaxation of a slab in our DFT code, 3 runs (120 to 150 atoms): 165 to 837 s each on 16 vCPUs (Intel Xeon).", "r²SCAN+rVV10 single point of a slab in our DFT code, 3 runs (120 to 150 atoms): 136 to 271 s each on 16 vCPUs (Intel Xeon).", "r²SCAN+rVV10 relaxation of a slab in our DFT code, 2 runs (30 atoms): 181 to 235 s each on 16 vCPUs (Intel Xeon).", "r²SCAN+rVV10 single point of a slab in our DFT code, 2 runs (30 atoms): 115 to 120 s each on 16 vCPUs (Intel Xeon)."]}